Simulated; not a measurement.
{"material": "amorphous Mg₀.₅Ta₀.₅O₁.₂₇N₀.₃₂ on 4H-SiC", "family": "amorphous insulators on GaN and silicon carbide", "design": {"channel": "4H-SiC", "host": "Mg", "guest": "Ta", "share": 0.5, "nitrogen": 0.2}, "what": "band alignment of amorphous Mg₀.₅Ta₀.₅O₁.₂₇N₀.₃₂ on 4H-SiC(0001)", "method": "The line-up is the mean of 10 stacks in r²SCAN, and the insulator's edges are the median of 6 vibrating cells in dielectric-dependent PBE0. All were quenched with the learned potential PET-MAD. The channel's edges are HSE06's, with spin–orbit coupling. The code is our DFT code, but for the channel's lattice and spin–orbit shift and the permittivity, which are VASP's. The interfaces are abrupt, with no interlayer. A stack has a gap if r²SCAN gives it over 0.3 eV at its one k-point. The others are averaged in, and the barriers are unsound if they are the majority. The optical permittivity is from r²SCAN in VASP.", "check_against_measurements": {"summary": "Barriers for holes were compared with 18 photoemission values from three groups, mostly of simple oxides on GaN. A change of insulator within one group's values was 0.63 eV off, against 1.03 eV for predicting no change, but among the metal oxides alone it was hardly better than predicting no change. Barriers for electrons failed the same check (1.6 eV off, no better than no change), and oxynitrides, the interface's own dipole and the other properties are unchecked.", "properties": {"barrier for holes": {"bar": "missed, with an error in a change of 0.63 eV, where 0.5 was allowed and predicting no change gives 1.03", "least_change_taken_as_resolved": "0.65 eV"}}, "failed": {"barrier for electrons": "an error in a change of 1.63 eV, against a bar of 0.50 and 1.60 for predicting no change"}}, "known_limit": "Against 12 measured cases on GaN and SiC, ten of this method's conduction edges were within about 0.8 eV, as often high as low. MgO's was about 3 eV too low, and that of an oxide of Al and Ti 1.5 eV too high. So a change in the barrier for electrons between insulators was no better than predicting none.", "caveats": ["By our own rule, a cell is partly crystallised if its cations' strongest Bragg peak is over half a perfect crystal's. Glassy ones have 0.15 to 0.4 of it, and some lie between.", "The hybrid's gaps of these glasses can miss those of real films by about 2 eV either way. Silica's is 9.9 eV against a measured 8.9 (Afanas'ev and Stesmans, 2000), and MgO's barriers on GaN are 2.3 eV for holes and 0.1 for electrons, against a measured 1.2 and 2.8 (Supardan and colleagues, 2019)."], "why_null": "On GaN, this method put the conduction edge about 3 eV too low for MgO, and 1.5 eV too high for an oxide of Al and Ti, so it gives no barrier for electrons for insulators like those.", "percent_of_stacks_with_a_gap": 100.0, "channel_gap_ev": 3.137, "values": {"electron_barrier_ev": null, "hole_barrier_ev": 1.619, "insulator_gap_ev": 4.863, "density_g_cm3": 6.313, "optical_permittivity": 4.063}, "standard_errors_of_sampling": {"electron_barrier_ev": null, "hole_barrier_ev": 0.104, "insulator_gap_ev": 0.119, "density_g_cm3": 0.057, "optical_permittivity": 0.049}, "partly_crystallised_but_counted_with_the_rest": {"stacks": "0 of 10", "cells_of_the_glass": "0 of 6"}, "definitions": "The barrier for holes is the channel's valence edge less the insulator's, and that for electrons is the insulator's conduction edge less the channel's. By our own rule, the glass's valence edge passes over one filled level for every 20 anions, which in oxides usually puts it 0.2 to 0.7 eV under the highest, and with nitrogen can put it further. Its conduction edge passes over up to as many empty levels that are spread over fewer than ten atoms.", "run_times": ["r²SCAN and HSE06 on the channel's crystal in our DFT code (8 atoms): 8 s on 16 vCPUs (Intel Xeon).", "melt, quench and vibrations of the glass with PET-MAD, 6 runs (109 atoms): 1,885 to 2,444 s each on 4 vCPUs (AMD EPYC).", "r²SCAN relaxation of the glass in our DFT code, 6 runs (109 atoms): 265 to 553 s each on 16 vCPUs (Intel Xeon).", "levels of the glass in our DFT code, once with HSE06 and twice with dielectric-dependent PBE0, 6 runs (109 atoms): 301 to 1,048 s each on 16 vCPUs (Intel Xeon).", "melt and quench of the insulator on the channel with PET-MAD, 10 runs (283 atoms): 1,303 to 3,992 s each on 16 vCPUs (AMD EPYC).", "r²SCAN relaxation of the stack in our DFT code, 10 runs (379 atoms): 223 to 575 s each on 16 vCPUs (Intel Xeon)."]}